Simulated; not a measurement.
{"formula": "KLiNpBr6", "space_group": "P-31c", "property": "orbital make-up of the electronic states", "method": {"name": "r²SCAN+U (U = 1 eV on Np), with Löwdin's projections of the states", "program": "dft", "known_error": "We haven't tested it with a U on an f shell, and without a U another choice of orbitals often changes a share by 10 to 60% of itself, and typically moves a centre by 0.1 eV, or by 0.3 for an early metal's d and 0.7 for a metal's p."}, "notes": ["The DFT code projects the states on free atoms' orbitals, made orthogonal by Löwdin's method, and our own script averages over energy, so counts and shares are approximate.", "A shell's centre is the mean energy of the middle 80% of its filled states, over all its element's atoms, and its marks are the means around their 10% and 90% points. Its count includes its share of the bonds, so a formally empty shell has one too.", "Energies are from the valence-band top, and states are counted down to −12 eV, or −17 for K 3p, Np 6d and Br 4p. A shell may have gaps between its marks, so its centre is a mean and needn't be a level. Weight in a distant band can pull a mark far out, and the centre too.", "The U lowers the filled states of the shell that it acts on and raises the empty ones, so these figures depend on its size.", "In reality the 5f states of Np are much changed by spin–orbit coupling and by correlation, which are left out, so their figures are only a rough guide.", "The shares of the highest filled and the lowest empty state are means over any states that are degenerate with them. Those within 0.3 eV can differ, since a flatter band nearby can outweigh that state.", "The rest of the states lies in shells that aren't named, such as most elements' outer s, or in no orbital, as between the atoms. Most metals' empty p shells aren't projected on, so their neighbours' counts and shares take in part of that weight.", "The d shell of Np is wide enough to take in part of the neighbours' states, so its weight in the filled states can be too high.", "These states are calculated without spin–orbit coupling, which would split Br 4p.", "The remaining notes are on the crystal's structure and ground state.", "The ground state's moments on neptunium are the spins alone, without the orbital moments that spin–orbit coupling brings. The real moments on neptunium, and their order, may be quite different, or they may vanish.", "With spin–orbit coupling a gap in r²SCAN+U is usually too narrow, so it needn't be nearer the real one than the gap without.", "r²SCAN+U can choose the wrong magnetic order, or give one to a crystal that really has none."], "caution": "The crystal's structure or ground state is in some doubt; see the notes after the results.", "values": {"filled_shells": {"K 3p": {"electrons_per_atom": 6.0, "centre_eV": -11.9, "lower_mark_eV": -12.0, "upper_mark_eV": -11.9}, "Np 6d": {"electrons_per_atom": 2.2, "centre_eV": null, "lower_mark_eV": null, "upper_mark_eV": -1.2}, "Np 5f": {"electrons_per_atom": 3.8, "centre_eV": -0.89, "lower_mark_eV": -1.5, "upper_mark_eV": -0.1}, "Br 4p": {"electrons_per_atom": 5.4, "centre_eV": -1.16, "lower_mark_eV": -2.3, "upper_mark_eV": -0.3}}, "shares_within_0.3_eV_of_the_valence_band_top_percent": {"Br 4p": 80, "Np 5f": 19, "the rest": 1}, "shares_within_0.3_eV_of_the_conduction_band_bottom_percent": {"Np 5f": 83, "Br 4p": 15, "the rest": 1}, "shares_of_the_highest_filled_state_percent": {"Br 4p": 72, "Np 5f": 27, "the rest": 1}, "shares_of_the_lowest_empty_state_percent": {"Np 5f": 87, "Br 4p": 11, "the rest": 2}, "other_spins_edge_below_the_valence_band_top_eV": 0.24, "other_spins_edge_above_the_conduction_band_bottom_eV": 0.8, "top_and_bottom_have_opposite_spins": false}, "structure": {"cell": {"a": 7.128, "c": 14.418}, "sites": [["K", "2b", 0, 0, 0], ["Li", "2c", "1/3", "2/3", 0.25], ["Np", "2d", "2/3", "1/3", 0.25], ["Br", "12i", -0.0007, 0.3636, 0.64]], "relaxed_in": "r²SCAN+U (U = 1 eV on Np)", "starting_structure": "a calculated one from the Alexandria database"}, "ground_state": {"method": "r²SCAN+U", "program": "dft", "energy_above_hull_meV_per_atom": 12, "magnetic_order": "ferromagnetic", "kind_of_order_is_decided_in_this_method": false}, "notes_on_the_results": {"notes": ["Part of Np 6d lies far down, among the s bands, which pull its lower mark down to −13.4 eV, and can pull its centre too, which comes out at −3.49 eV, so neither is given as a value.", "The highest energy at which K 3p holds most of the states is −11.83 eV, and the next band begins 9.20 eV above that.", "The remaining notes are on the crystal's structure and ground state.", "The magnetic order is undecided, since the lowest states are too close to rank with confidence. The spins lie 7.1 Å or more apart and hardly couple, so they would be paramagnetic at all but the lowest temperatures.", "The gap depends on the order: in r²SCAN+U and on the same k-points, another state, with opposed spins and no net moment, has a gap that is 0.07 eV wider.", "The electrons with a U may settle in several states, and this is the lowest that a search found in this cell."]}, "run_times": {"this_property": ["r²SCAN+U single point with density of states (18 atoms, 48 k-points, 324-point k-mesh for the density of states, spin-polarised): 77 s on 16 vCPUs (Intel Xeon)."]}}